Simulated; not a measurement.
{"formula": "BaSrRhO3", "space_group": "C2/m", "property": "band gap", "method": {"name": "HSE06, without phonons or spin–orbit coupling", "program": "dft", "known_error": "In our tests HSE06 and r²SCAN disagreed on which magnets are half-metals, as on Co₂MnSi and Co₂FeSi, and we have no test of one spin's gap against measurement."}, "notes": ["HSE06 exaggerates a metal's splitting of the spins, and can make a half-metal of one that really has no such gap, or no moments.", "The calculation keeps the crystal's symmetry, so it could miss a gap that needs orbitals or charges to order, or atoms to pair.", "Spin–orbit coupling, which is left out, can open a gap in a partly filled 4d or 5d shell.", "An atomic sphere holds only a third to three quarters of a 4d or 5d ion's spin.", "The remaining notes are on the crystal's structure and ground state.", "Without a U, r²SCAN can turn an insulating oxide or halide with moments into a metal.", "r²SCAN can give a metal moments that are too large, or that the real one lacks, and can choose the wrong order."], "caution": "The crystal's structure or ground state is in some doubt; see the notes after the results.", "values": {"band_gap_eV": 0.0, "gap_of_one_spin_eV": 2.73, "sizes_of_the_largest_moments_within_atomic_spheres_μB": {"Rh": 0.6, "O": 0.27}}, "structure": {"cell": {"a": 13.693, "b": 3.893, "c": 7.561, "beta": 105.91}, "sites": [["Ba", "4i", 0.1446, 0, 0.0747], ["Sr", "4i", 0.1501, 0, 0.5723], ["Rh", "4i", 0.5, 0, 0.2687], ["O", "4i", 0.0002, 0, 0.7287], ["O", "4i", 0.3412, 0, 0.6558], ["O", "4i", 0.3423, 0, 0.1876]], "relaxed_in": "r²SCAN", "starting_structure": "a calculated one from the Alexandria database"}, "ground_state": {"method": "r²SCAN", "program": "dft", "energy_above_hull_meV_per_atom": 29, "band_gap_eV": 0.0, "magnetic_order": "ferromagnetic", "kind_of_order_is_decided_in_this_method": false}, "notes_on_the_results": {"notes": ["It is a half-metal in HSE06: the majority spin has a gap of 2.73 eV, with the Fermi level about 0.9 eV above the gap's lower edge.", "In r²SCAN it is a half-metal too.", "The remaining notes are on the crystal's structure and ground state.", "The magnetic order is undecided, since the lowest states are too close to rank with confidence.", "The ground state leaves out spin–orbit coupling, which is strong on Rh, and can change or remove the moments, and with them the order and any gap."]}, "run_times": {"this_property": ["HSE06 single point with band energies, 2 runs (12 atoms, 80 k-points, bands at 7 k-points, spin-polarised): 5.9 to 11 min each on 16 vCPUs (AMD EPYC).", "PBEsol+U single point, 2 runs (12 atoms, 16 k-points, spin-polarised): 10 s each on 4 vCPUs (AMD EPYC).", "PBEsol+U search for the lowest filling of the orbitals (12 atoms, 16 k-points, spin-polarised, light settings): 57 s on 4 vCPUs (AMD EPYC).", "Together these used 4.6 vCPU-hours."]}}